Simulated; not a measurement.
{"formula": "Rb2CuCl4", "space_group": "Cmce", "property": "the elastic constants, and the bulk, shear and Young's moduli", "method": {"name": "small strains, starting from the crystal as relaxed in revPBE+D3", "program": "our DFT code", "run_in": "revPBE+D3", "as_run": ["Our DFT code strained the relaxed crystal, in revPBE+D3."], "in_general": "The cell is strained slightly along each independent direction, its atoms are relaxed, and the elastic constants are read from the stresses, in the ground state's own method and magnetic order. The moduli are Hill's means for a dense polycrystal at 0 K. They say how a perfect crystal gives at first, and nothing of when it yields or breaks. Our DFT code, VASP or ABINIT gives the forces and stresses, and our own scripts fit the constants to them. Outside our DFT code they also relax the atoms, and they correct VASP's stress for its cutoff."}, "notes": ["Our DFT code strained the relaxed crystal, in revPBE+D3."], "caution": "Some of these results are doubtful; see the notes after them.", "values": {"bulk_modulus_in_GPa": 16, "shear_modulus_in_GPa": 7, "Young's_modulus_in_GPa": 19}, "structure": {"cell": {"a": 15.786, "b": 7.136, "c": 7.136}, "sites": [["Rb", "8d", 0.36, 0, 0], ["Cu", "4a", 0, 0, 0], ["Cl", "8d", 0.1512, 0, 0], ["Cl", "8f", 0, 0.2274, 0.2274]], "relaxed_in": "revPBE+D3", "starting_structure": "a measured one from the Crystallography Open Database"}, "notes_on_the_results": {"notes": ["Elastic constants in GPa (atoms relaxed under strains of about 1%, x along a and y in the plane of a and b): C₁₁ = 39.8, C₁₂ = 9.9, C₁₃ = 9.9, C₂₂ = 26.9, C₂₃ = 6.0, C₃₃ = 26.9, C₄₄ = 12.3, C₅₅ = 3.4, C₆₆ = 3.4.", "A polycrystal, by Hill's mean: bulk modulus 15.7 GPa, shear modulus 7.1 GPa, Young's modulus 18.5 GPa, Poisson's ratio 0.30. The crystal is so anisotropic that the mean is only a rough guide, since Reuss's and Voigt's bounds put the shear modulus between 5.9 and 8.3 GPa."]}, "run_times": {"this_calculation": ["Our DFT code, revPBE+D3 relaxation in a fixed cell for the elastic constants, 7 runs (28 atoms, 256 k-points, spin-polarised): from 55 s (1 step) to 12 min (5 steps) on 16 vCPUs, summing to 36 min.", "Our DFT code, revPBE+D3 single point for the elastic constants (28 atoms, 256 k-points, spin-polarised): 47 s on 16 vCPUs (AMD EPYC).", "Together these used 9.7 vCPU-hours."]}}